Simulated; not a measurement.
{"formula": "BH3Se", "space_group": "Pmc2_1", "property": "effective masses", "method": {"name": "r²SCAN+rVV10 without spin–orbit coupling or phonons, as the bare bands' conductivity masses, averaged over each edge's carriers at 300 K", "program": "The DFT code and BoltzTraP2 26.3.1", "known_error": "In our tests against HSE06 with spin–orbit coupling, r²SCAN's mean masses were 8% off for the electrons of 12 semiconductors and 13% off for the holes of nine, which were mostly too light."}, "notes": ["A carrier's mass is the harmonic mean over directions.", "The distance to the next band is the least at one k-point, among the states within 0.1 eV of the edge.", "Coordinates of k are in the reciprocal axes of the conventional cell.", "The remaining notes are on the crystal's structure and ground state.", "The gap in r²SCAN+rVV10 is typically 20 to 30% too narrow, by our tests."], "values": {"electron_mass_mₑ": 0.69, "electron_masses_by_direction_mₑ": {"along a": 0.62, "along b": 0.69, "along c": 0.78}, "electron_density_of_states_mass_mₑ": 1.2, "effective_density_of_conduction_states_at_300_K_per_cm3": 3.4e+19, "conduction_bottom_at": "near k = (0.39, 0, 0)", "distance_to_the_next_conduction_band_eV": 0.13, "hole_mass_mₑ": 1.7, "hole_masses_by_direction_mₑ": {"along c": 0.97, "along a": 1.9, "along b": 5.1}, "hole_density_of_states_mass_mₑ": 3.7, "effective_density_of_valence_states_at_300_K_per_cm3": 1.8e+20, "valence_top_at": "Γ", "distance_to_the_next_valence_band_eV": 0.0}, "structure": {"cell": {"a": 3.266, "b": 4.241, "c": 8.633}, "sites": [["B", "2a", 0, 0.1284, 0], ["H", "2a", 0, 0.1525, 0.4879], ["H", "2a", 0, 0.2808, 0.8829], ["H", "2b", 0.5, 0.0313, 0.244], ["Se", "2b", 0.5, 0.2851, 0.1279]], "relaxed_in": "r²SCAN+rVV10", "starting_structure": "a calculated one from the Alexandria database"}, "ground_state": {"method": "r²SCAN+rVV10", "program": "dft", "energy_above_hull_meV_per_atom": 0, "magnetic_order": "none"}, "run_times": {"this_property": ["r²SCAN+rVV10 single point with band energies, 3 runs (10 atoms, 80 k-points): from 4 s (bands at 12 k-points) to 10 s (bands at 90 k-points) on 4 vCPUs (AMD EPYC), summing to 18 s.", "r²SCAN+rVV10 single point with band energies, 4 runs (10 atoms, 80 k-points): from 5 s (bands at 251 k-points) to 8 s (bands at 320 k-points) on 16 vCPUs (AMD EPYC), summing to 26 s.", "BoltzTraP2, band interpolation and Boltzmann transport (10 atoms, 7 bands, 600 irreducible k-points): 51 s on 4 vCPUs (AMD EPYC).", "Together these used 12 vCPU-minutes."]}}